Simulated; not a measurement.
{"formula": "HgHfCl6", "space_group": "R-3", "property": "band gap", "method": {"name": "HSE06, without phonons or spin–orbit coupling, but for the values that name the coupling", "program": "dft", "known_error": "In our tests on 150 semiconductors to which it gave 1 to 4 eV, HSE06 missed the measured gap by 0.3 eV on average, and was up to about 1 eV too narrow in ionic ones."}, "notes": ["The change that spin–orbit coupling makes to the gap is from HSE06 made self-consistent with it.", "Coordinates of k are in the reciprocal axes of the conventional cell."], "structure": {"cell": {"a": 6.28, "c": 17.414}, "sites": [["Hg", "3a", 0, 0, 0], ["Hf", "3b", 0, 0, 0.5], ["Cl", "18f", 0.0163, 0.3286, 0.4197]], "relaxed_in": "r²SCAN+rVV10", "starting_structure": "a calculated one from the Alexandria database"}, "values": {"band_gap_eV": 3.41, "gap_type": "direct", "valence_top_at": "zone-boundary point k = (0, 0.5, 1)", "conduction_bottom_at": "zone-boundary point k = (0, 0.5, 1)", "least_direct_gap_eV": 3.41, "band_gap_with_spin_orbit_eV": 3.4, "least_direct_gap_with_spin_orbit_eV": 3.4}, "ground_state": {"method": "r²SCAN+rVV10", "program": "dft", "energy_above_hull_meV_per_atom": 25, "band_gap_eV": 2.58, "band_gap_with_spin_orbit_eV": 2.56, "magnetic_order": "none"}, "run_times": {"this_property": ["HSE06 single point (8 atoms, 4×4×4 k-mesh): 12 s on 16 vCPUs (Intel Xeon).", "HSE06 single point with band energies (8 atoms, 25 k-points, bands at 1 k-point): 18 s on 16 vCPUs (Intel Xeon).", "HSE06+SOC single point with band energies (8 atoms, 25 k-points, bands at 1 k-point): 52 s on 16 vCPUs (Intel Xeon).", "Together these used 22 vCPU-minutes."]}}